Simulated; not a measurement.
{"film": "amorphous HfO₂", "guest": "Mg", "charge": "+2", "method": "Plane-wave PAW DFT in our DFT code, at Γ, in fixed periodic cells with one added atom of the guest. Many starts were proposed by a learned potential, and r²SCAN found every structure here, with a cutoff of 330 eV, coarse grids and a held total spin. Energies are single points at those structures, with a free spin and the program's search for lower electronic states, in r²SCAN, r²SCAN+rVV10 and PBEsol at 570 eV, and in HSE06 and DD-PBE0 at 510 eV. (The cutoffs are smooth, and the program's warnings quote their upper ends, 10% higher.) Another method may prefer another site, spin or path than r²SCAN's. DD-PBE0 is PBE0 with 1/ε∞ of exact exchange, here 0.23. A full shell with a wide gap was tested for a magnetic state only in r²SCAN. There is no spin–orbit coupling, and no thermal or zero-point term. A cell's highest filled and lowest empty Kohn–Sham levels are given where they lie at the guest, shifted for its images, which can put them outside the gap.", "cells": "The film is modelled by 6 periodic cells, with no surface, which were chosen from 12 for a low energy and a wide gap. First the learned potential PET-MAD-S 1.6 quenched them from the melt at a median rate of about 70 K/ps, with springs to keep hot anions from pairing. r²SCAN, in an earlier build of our DFT code, then aged each by keeping whichever of over 100 local disturbances lowered it, and r²SCAN+rVV10 relaxed it to zero stress. This record uses 4 of them.", "check_against_measurements": "This film and charge haven't been checked. In the method's main check, which it missed, singly charged ions' barriers in SiO₂ and As₂Se₃ were about a quarter too low. Six looser comparisons were from 56% too low to 31% too high, and four disputed or doubtful measurements were missed by factors of 2 to 9.", "known_errors": "Cells' barriers scatter by a median 21% of their mean. A missed chain leaves a barrier too high, and a missed site too low. Searched twice as hard from another seed, 11 barriers under 2.8 eV moved by a mean of 7% (37% at worst). Higher ones are usually too high: 11 moved by a mean of 12% (39% at worst), mostly downwards. The RPA, at r²SCAN's structures, differed from 113 full shells' barriers by a mean of 4%, and VASP's r²SCAN from 14 barriers by 1%. In cells four times as large, 9 barriers at charge +1 moved by a mean of 1.4%, and 3 other saddles weren't found again. Real films have rarer and deeper traps, and other defects, than a few small cells do.", "film_alone": {"atoms_in_a_cell": {"Hf": 36, "O": 72}, "density_g_per_cm3": 9.71, "r²SCAN_permittivity_at_Γ_as_a_median_of_three_cells": {"static": 19.0, "optical": 4.43}, "gap_at_Γ_eV": {"r²SCAN": 4.46, "r²SCAN+rVV10": 4.43, "PBEsol": 3.91, "HSE06": 5.57, "DD-PBE0": 6.14}}, "definitions": "A cell's barrier is the highest top on the lowest chain of hops found that takes the guest from its lowest site to a site at least 10 Å away, and counts from the lowest site. The search, in r²SCAN, pulled the guest from the low sites in many directions, ran elastic bands between some of them, converged the saddles that mattered, and relaxed to both sides of each. The other methods were run only at the first site and r²SCAN's one or two highest tops, so they can miss their own highest. It's that atom's own barrier, with no field and no other defect. The charge is the whole cell's, and the barrier has no correction for its images. The film's strain energy is that of its atoms as they stand, with the guest taken away, over the untouched film. Its lasting change compares the last site with the first, each emptied and relaxed. Two of the film's atoms count as bonded up to 0.33 Å over their covalent radii's sum, unless both are Si, Ge, B or P and they share two or more N, O or C neighbours. A bond is listed as broken or made only if their distance also changes by over 0.5 Å, and a metal's contacts with metals, Si or Ge aren't listed.", "this_charge's_mean_energy_over_the_stablest_at_mid-gap_eV": {"r²SCAN": 0.0, "HSE06": 0.0}, "methods_spread_percent_of_r²SCAN's": 9, "methods_agree_on_the_cells'_order": true, "rates": {"about": "log₁₀ of the rate a second of such a move, from each method's mean barrier, with an assumed prefactor of 10¹³ a second, no field, and the film and the charge unchanged. An error of 0.2 eV is 1.5 powers of ten at 400 °C.", "100 °C": {"r²SCAN": -29.0, "r²SCAN+rVV10": -29.1, "PBEsol": -25.5, "HSE06": -29.4, "DD-PBE0": -29.4, "r²SCAN's_slowest_and_fastest_cells": [-30.7, -26.7]}, "400 °C": {"r²SCAN": -10.3, "r²SCAN+rVV10": -10.4, "PBEsol": -8.3, "HSE06": -10.5, "DD-PBE0": -10.5, "r²SCAN's_slowest_and_fastest_cells": [-11.2, -9.0]}}, "by_cell": {"cell 1": {"search": "9 paths that a learned potential proposed, 325 pulls and 23 bands met 94 sites and 41 converged saddles, in 9,914 force calls, of which the last 4,847 gained little or nothing.", "r²SCAN": {"lowest_site": {"film's_bonds_changed": "none", "neighbours_Å": "O 1.87, O 1.94, O 1.97, O 1.99, O 2.11, O 2.15", "guest's_Bader_charge_e": 1.74, "cell's_moment_μB": 0, "film's_strain_energy_eV": 2.16}, "highest_top": {"distance_from_the_lowest_site_Å": 4.7, "film's_bonds_changed_since_then": {"made": {"Hf–O": 1}}, "neighbours_Å": "O 1.86, O 1.86, O 2.05, O 2.26", "guest's_Bader_charge_e": 1.72, "cell's_moment_μB": 0, "film's_strain_energy_eV": 3.33, "atoms_within_3.6_Å_of_the_guest_xyz": "O -1.55 0.75 -0.70; O 1.36 -1.00 0.79; O 1.33 1.56 -0.12; O -0.87 -1.77 1.10; Hf 0.41 -2.60 -0.46; Hf -0.39 2.66 -0.22; O 1.61 -1.47 -1.73; O -1.24 2.04 1.54; Hf 2.67 0.61 1.15; O -0.04 2.00 -2.25; Hf 0.54 -1.41 2.67; O -1.19 -2.30 -1.81; Hf -1.51 0.45 -2.91; Hf -3.07 1.21 0.74; O 1.79 0.20 2.99"}, "hops": [{"top_eV": 3.24, "neighbours_at_the_top_Å": "O 1.86, O 1.86, O 2.05, O 2.26", "next_site_eV": 0.21, "neighbours_there_Å": "O 1.88, O 2.00, O 2.06, O 2.07, O 2.08, O 2.12", "guest_moves_Å": 5.4, "film's_largest_move_Å": 0.5, "lesser_sites_passed": 4}, {"top_eV": 3.05, "next_site_eV": 0.14, "neighbours_there_Å": "O 1.86, O 1.93, O 1.95, O 1.98", "guest_moves_Å": 5.9, "film's_largest_move_Å": 0.5, "lesser_sites_passed": 7}, {"top_eV": 2.82, "neighbours_at_the_top_Å": "O 1.83, O 1.97, O 2.00, O 2.17", "next_site_eV": 0.96, "neighbours_there_Å": "O 1.94, O 1.95, O 1.96, O 2.07, O 2.12, O 2.60", "guest_moves_Å": 4.4, "film's_largest_move_Å": 0.3, "lesser_sites_passed": 4}, {"top_eV": 3.04, "neighbours_at_the_top_Å": "O 1.86, O 1.95, O 1.99, O 2.21, O 2.46", "next_site_eV": 0.73, "guest_moves_Å": 0.2, "film's_largest_move_Å": 1.0, "lesser_sites_passed": 5}, {"top_eV": 2.12, "neighbours_at_the_top_Å": "O 1.88, O 1.92, O 1.98, O 2.34", "next_site_eV": 1.59, "neighbours_there_Å": "O 1.91, O 2.02, O 2.06, O 2.09, O 2.12, O 2.60", "guest_moves_Å": 2.6, "film's_largest_move_Å": 0.3, "lesser_sites_passed": 1}, {"top_eV": 2.82, "neighbours_at_the_top_Å": "O 1.85, O 1.88, O 1.95, O 1.96, O 2.16", "next_site_eV": 2.73, "neighbours_there_Å": "O 1.86, O 1.87, O 1.95, O 1.97, O 2.06, Hf 2.73", "guest_moves_Å": 1.1, "film's_largest_move_Å": 1.1}], "film's_bonds_changed_at_the_end": "none", "lasting_change_in_the_film_eV": 0.0}}, "cell 3": {"search": "11 paths that a learned potential proposed, 249 pulls and 10 bands met 100 sites and 41 converged saddles, in 8,983 force calls, of which the last 4,945 gained little or nothing.", "r²SCAN": {"lowest_site": {"film's_bonds_changed": {"broken": {"Hf–O": 1}}, "neighbours_Å": "O 1.99, O 1.99, O 2.00, O 2.08, O 2.25", "guest's_Bader_charge_e": 1.75, "cell's_moment_μB": 0, "film's_strain_energy_eV": 2.29, "atoms_within_3.6_Å_of_the_guest_xyz": "O 0.74 -1.31 -1.30; O -0.82 1.01 -1.50; O 0.71 0.08 1.86; O 1.35 1.55 -0.32; O -1.99 -0.01 1.05; Hf 0.20 -0.08 -2.94; Hf -1.02 -0.52 2.93; Hf -0.05 2.97 -1.16; Hf 1.71 2.09 1.72; O -1.34 -2.25 1.86; O 3.09 -1.14 0.43; O -1.45 -2.93 -0.88; Hf -2.78 -1.92 0.30; O 2.36 0.03 -2.67; Hf 2.77 -1.80 -1.42"}, "highest_top": {"distance_from_the_lowest_site_Å": 6.4, "film's_bonds_changed_since_then": {"broken": {"Hf–O": 4}, "made": {"Hf–O": 5}}, "neighbours_Å": "O 1.87, O 1.91, O 1.94, O 2.46, O 2.58", "guest's_Bader_charge_e": 1.74, "cell's_moment_μB": 0, "film's_strain_energy_eV": 3.85, "atoms_within_3.6_Å_of_the_guest_xyz": "O 0.77 -1.57 -0.66; O -0.22 -0.56 1.81; O -0.23 1.92 0.01; O 0.90 0.61 -2.20; O -1.96 -1.66 -0.19; Hf -1.07 1.46 -2.16; O -2.50 1.23 -0.68; O -1.27 -0.57 -2.50; Hf -0.65 2.09 2.03; Hf -0.67 -2.57 1.47; O 1.88 2.06 1.31; Hf -0.74 -2.41 -1.80; Hf 2.39 -0.86 -1.80; O 3.21 0.31 -0.34"}, "hops": [{"top_eV": 2.55, "neighbours_at_the_top_Å": "O 1.90, O 1.96, O 2.00, O 2.09, O 2.10, O 2.57", "next_site_eV": 0.85, "neighbours_there_Å": "O 2.03, O 2.06, O 2.10, O 2.16, O 2.25", "guest_moves_Å": 6.6, "film's_largest_move_Å": 1.5, "lesser_sites_passed": 2}, {"top_eV": 1.42, "neighbours_at_the_top_Å": "O 2.06, O 2.07, O 2.08, O 2.10", "next_site_eV": 0.38, "neighbours_there_Å": "O 1.99, O 2.02, O 2.07, O 2.21", "guest_moves_Å": 2.4, "film's_largest_move_Å": 1.5, "lesser_sites_passed": 2}, {"top_eV": 2.56, "neighbours_at_the_top_Å": "O 1.94, O 1.95, O 2.00, O 2.12, O 2.22", "next_site_eV": 2.05, "neighbours_there_Å": "O 1.92, O 1.98, O 2.04, O 2.05, O 2.13", "guest_moves_Å": 4.4, "film's_largest_move_Å": 1.9, "lesser_sites_passed": 6}, {"top_eV": 3.09, "neighbours_at_the_top_Å": "O 1.87, O 1.91, O 1.94, O 2.46, O 2.58", "next_site_eV": 1.64, "neighbours_there_Å": "O 1.99, O 2.06, O 2.07, O 2.10, O 2.14, O 2.27", "guest_moves_Å": 2.8, "film's_largest_move_Å": 1.9, "lesser_sites_passed": 2}, {"top_eV": 2.41, "neighbours_at_the_top_Å": "O 1.86, O 1.96, O 2.00, O 2.04, O 2.66", "next_site_eV": 1.45, "neighbours_there_Å": "O 1.91, O 1.94, O 1.97, O 2.04", "guest_moves_Å": 2.9, "film's_largest_move_Å": 0.8}, {"top_eV": 2.59, "neighbours_at_the_top_Å": "O 1.97, O 2.09, O 2.10, O 2.18, O 2.25, O 2.53", "next_site_eV": 0.81, "neighbours_there_Å": "O 2.02, O 2.02, O 2.06, O 2.06, O 2.18", "guest_moves_Å": 4.6, "film's_largest_move_Å": 1.8, "lesser_sites_passed": 8}], "film's_bonds_changed_at_the_end": {"broken": {"Hf–O": 3}, "made": {"Hf–O": 3}}, "lasting_change_in_the_film_eV": 1.5}}, "cell 4": {"search": "10 paths that a learned potential proposed, 858 pulls and 23 bands met 227 sites and 66 converged saddles, in 27,116 force calls, of which the last 4,864 gained little or nothing. It had gone on from a lower site that was found after it first ended.", "r²SCAN": {"lowest_site": {"film's_bonds_changed": {"broken": {"Hf–O": 17}, "made": {"Hf–O": 23}}, "neighbours_Å": "O 1.93, O 1.96, O 2.05, O 2.07, O 2.10", "guest's_Bader_charge_e": 1.76, "cell's_moment_μB": 0, "film's_strain_energy_eV": 1.82}, "highest_top": {"distance_from_the_lowest_site_Å": 2.9, "film's_bonds_changed_since_then": {"made": {"Hf–O": 1}}, "neighbours_Å": "O 1.86, O 1.87, O 1.90, O 2.34, O 2.35, Hf 2.72", "guest's_Bader_charge_e": 1.73, "cell's_moment_μB": 0, "film's_strain_energy_eV": 2.62, "atoms_within_3.6_Å_of_the_guest_xyz": "O 0.31 -1.22 1.37; O 0.11 1.84 -0.30; O -1.19 -0.37 -1.43; O -1.80 0.77 1.28; O 0.88 -1.50 -1.58; Hf -0.72 -2.57 -0.52; Hf -1.57 1.64 -1.73; Hf -0.98 -0.31 2.84; Hf 2.06 2.27 -0.49; O 0.21 1.39 2.84; O -2.18 -2.23 0.72; Hf -1.00 2.65 1.61; Hf -0.36 -1.11 -3.28; Hf 1.96 -2.37 1.71; O 1.16 -3.37 0.12; O 3.32 0.88 -0.95"}, "hops": [{"top_eV": 2.94, "neighbours_at_the_top_Å": "O 1.86, O 1.87, O 1.90, O 2.34, O 2.35, Hf 2.72", "next_site_eV": 1.8, "neighbours_there_Å": "O 1.98, O 2.05, O 2.10, O 2.11, O 2.14, O 2.63", "guest_moves_Å": 4.2, "film's_largest_move_Å": 0.7}, {"top_eV": 2.33, "neighbours_at_the_top_Å": "O 2.02, O 2.03, O 2.07, O 2.15, O 2.65, O 2.67", "next_site_eV": 1.02, "neighbours_there_Å": "O 2.00, O 2.03, O 2.14, O 2.31, O 2.31", "guest_moves_Å": 4.2, "film's_largest_move_Å": 0.8, "lesser_sites_passed": 4}, {"top_eV": 1.92, "neighbours_at_the_top_Å": "O 1.88, O 1.91, O 1.94", "next_site_eV": 1.75, "neighbours_there_Å": "O 1.97, O 1.99, O 2.09, O 2.12, O 2.44", "guest_moves_Å": 2.2, "film's_largest_move_Å": 0.5}, {"top_eV": 2.11, "neighbours_at_the_top_Å": "O 1.87, O 1.99, O 2.03, O 2.56", "next_site_eV": 0.0, "neighbours_there_Å": "O 1.93, O 1.96, O 2.05, O 2.07, O 2.10", "guest_moves_Å": 3.2, "film's_largest_move_Å": 0.5}], "film's_bonds_changed_at_the_end": "none", "lasting_change_in_the_film_eV": 0.0}}}, "doubts": ["Some of these results are doubtful; see the notes after them."], "notes_on_the_results": {"doubts": ["In cell 2 the guest leaves the film damaged, so a lower way probably exists, which may be a collective one.", "In cell 3 the guest leaves the film damaged, so a lower way probably exists, which may be a collective one."]}, "run_times": ["further relaxations at one charge, in r²SCAN at the searches' cutoff, in our DFT code, 4 runs (109 atoms): 62 to 82 s each on one H100.", "a stretch of the search for hops, in r²SCAN at the searches' cutoff, in our DFT code, 13 runs (109 atoms): 363 to 1,675 s each on one H100.", "searches for saddles and their ends with a learned potential, and not DFT, 12 runs (109 atoms): 172 to 694 s each on one shared H100.", "saddles from proposed paths, in r²SCAN at the searches' cutoff, in our DFT code, 6 runs (109 atoms): 100 to 252 s each on one H100.", "bands that could complete a lower chain, in r²SCAN at the searches' cutoff, in our DFT code, 3 runs (109 atoms): 26 to 56 s each on one H100.", "single points in r²SCAN, with the search for lower states, in our DFT code, 17 runs (108 to 109 atoms): 181 to 789 s each on 8 vCPUs (AMD EPYC 9755, Intel Xeon, Intel Xeon Platinum 8375C).", "single points in r²SCAN, then r²SCAN+rVV10, then PBEsol, with the search for lower states, in our DFT code, 10 runs (109 atoms): 162 to 229 s each on 8 vCPUs (AMD EPYC 9755, Intel Xeon 6975P-C).", "single points in HSE06, then DD-PBE0, with the search for lower states, in our DFT code, 10 runs (109 atoms): 17 to 32 s each on one H100.", "relaxations of the film with the guest taken out, in r²SCAN at the searches' cutoff, in our DFT code, 6 runs (108 atoms): 192 to 395 s each on 4 vCPUs (AMD EPYC, AMD EPYC 9755)."]}